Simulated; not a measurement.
{"formula": "K2EuNb5O15", "space_group": "Pbam", "property": "relaxed structure and formation energy", "method": {"name": "r²SCAN", "program": "dft", "known_error": "On oxides and halides in our tests, it missed measured formation enthalpies by 0.07 eV per atom and volumes by 1% on average. Its competing phases and elements may have used any of our builds. Put on one zero, their energies agreed within 0.13 meV per atom in nine of ten, but about one magnetic run in fifty ended in another state."}, "notes": ["A learned potential took the relaxation's first steps, and DFT finished it. No distortion of lower symmetry was looked for, except any that an order of spins or orbitals brings, so the crystal may be unstable against one.", "The hull is built from a list of measured and predicted phases of these elements, in the same method. Most of those were relaxed by a learned potential and then loosely by DFT, which in a few left the potential's cell as it was.", "In our tests the cohesive energies of 22 transition metals missed by 0.4 eV per atom on average, and a compound carries its elements' errors in proportion.", "A label such as Nb1 counts that element's sites, in the structure's order.", "The formation energy is relative to bcc K, distorted bcc Eu (antiferromagnetic in r²SCAN), bcc Nb and O₂ molecules.", "r²SCAN puts Eu's filled 4f levels too high, which narrows the gap of a compound of divalent Eu or closes it, and its volume can be 5% too small. It also binds trivalent Eu too weakly, by about 0.6 eV for each Eu atom beyond its usual error, in our test against measurement.", "Beside the open 4f shell of trivalent Ce, Eu or Yb, the gap in r²SCAN usually opens at the 4f levels, and was 4 to 8 times too narrow in our tests on five oxides.", "r²SCAN can choose the wrong magnetic order, or give one to a crystal that really has none."], "caution": "Some of these results are doubtful; see the notes after them.", "structure": {"cell": {"a": 12.525, "b": 12.668, "c": 3.901}, "sites": [["K", "4g", 0.1652, 0.3228, 0], ["Eu", "2a", 0, 0, 0], ["Nb", "2d", 0, 0.5, 0.5], ["Nb", "4h", 0.0723, 0.7891, 0.5], ["Nb", "4h", 0.2154, 0.0785, 0.5], ["O", "2c", 0, 0.5, 0], ["O", "4g", 0.0837, 0.8129, 0], ["O", "4g", 0.1899, 0.0737, 0], ["O", "4h", 0.0045, 0.6547, 0.5], ["O", "4h", 0.0691, 0.1528, 0.5], ["O", "4h", 0.1128, 0.9499, 0.5], ["O", "4h", 0.1604, 0.4936, 0.5], ["O", "4h", 0.2151, 0.7145, 0.5]], "relaxed_in": "r²SCAN", "before_relaxation": {"source": "a calculated one from the Materials Project", "space_group": "P4/mbm", "cell": {"a": 12.746, "c": 3.971}, "sites": [["K", "4g", 0.1694, 0.6694, 0], ["Eu", "2a", 0, 0, 0], ["Nb", "2c", 0, 0.5, 0.5], ["Nb", "8j", 0.0743, 0.2142, 0.5], ["O", "2d", 0, 0.5, 0], ["O", "4h", 0.2864, 0.7864, 0.5], ["O", "8i", 0.0683, 0.1977, 0], ["O", "8j", 0.004, 0.6567, 0.5], ["O", "8j", 0.0649, 0.8685, 0.5]]}}, "values": {"formation_energy_eV_per_atom": -2.913, "energy_above_hull_meV_per_atom": 4, "cohesive_energy_eV_per_atom": 6.33, "band_gap_eV": 0.46, "gap_is_direct": false, "least_direct_gap_eV": 0.53, "density_g_per_cm3": 5.02, "volume_Å3_per_atom": 13.45, "magnetic_order": "ferromagnetic", "kind_of_order_is_decided_in_this_method": false, "net_moment_μB_per_formula_unit": 6.0, "dimensions_of_bonding": 3, "is_polar": false, "nearest_neighbours_Å": {"Nb–O": 1.89, "Eu–O": 2.49, "K–O": 2.82}, "neighbours": {"K": "11 O at 2.82 to 3.17 Å [2 more O at 3.56 to 3.66 Å]", "Eu": "12 O at 2.49 to 2.88 Å [EuO₁₂ cuboctahedron]", "Nb1, Nb2 and Nb3": "6 O at 1.89 to 2.10 Å [NbO₆ octahedron, uneven bonds, angles 79 to 104°]", "O1 and O4": "2 Nb at 1.90 to 1.96 Å (155 to 180° apart) and 2 K at 2.90 to 3.05 Å", "O2 and O3": "2 Nb at 1.98 Å (161° apart), 1 Eu at 2.56 to 2.59 Å and 1 K at 3.15 to 3.17 Å", "O5": "2 Nb at 1.92 and 2.06 Å (175° apart), 2 Eu at 2.88 Å and 2 K at 3.14 Å", "O6": "2 Nb at 2.08 and 2.10 Å (156° apart) and 2 Eu at 2.49 Å", "O7 and O8": "2 Nb at 1.89 to 2.02 Å (143 to 145° apart) and 2 K at 2.82 to 2.91 Å"}, "shortest_distances_of_other_pairs_Å": {"Eu–Nb": 3.43, "K–Nb": 3.62, "Nb–Nb": 3.7, "K–K": 3.9, "Eu–Eu": 3.9}, "lowest_mixture_of_other_formulas": [{"formula": "KNb5O13", "space_group": "Pbcm", "share_of_atoms": 0.413, "formation_energy_eV_per_atom": -2.877, "structure_is_from": "the Materials Project"}, {"formula": "KNbO3", "space_group": "R3m", "share_of_atoms": 0.326, "formation_energy_eV_per_atom": -2.777, "structure_is_from": "the Materials Project"}, {"formula": "EuNbO4", "space_group": "C2/c", "share_of_atoms": 0.261, "formation_energy_eV_per_atom": -3.158, "structure_is_from": "the Materials Project"}], "energy_above_that_mixture_meV_per_atom": 4}, "notes_on_the_results": {"notes": ["The crystal's relaxation began in space group P4/mbm with 46 atoms in the primitive cell, and didn't keep that symmetry.", "Through its 12 O, Eu shares faces with 2 Eu and 8 Nb. Through its 6 O, Nb1 shares corners with 6 Nb (Nb–O–Nb 143 to 180°). Through their 6 O, Nb2 and Nb3 each share faces with 2 Eu, and corners with 6 Nb (Nb–O–Nb 143 to 175°). That count leaves out K.", "Another structure of this formula, one from the Materials Project in space group Cmmm, lies 3 meV per atom above the crystal, which counts as a tie, and has nearly the same volume.", "Its Eu has a moment of about 6 μB, which marks it as trivalent, or nearly so. The real trivalent ion has no moment in its ground state, since its orbital moment, which is left out here, cancels its spin. r²SCAN also puts its one empty majority-spin 4f level at or just above the Fermi level, which closes any real gap or makes it far too narrow.", "The magnetic order is undecided, since no other order was obtained on this structure.", "The band gap is indirect, from a point near k = (0.5, 0.5, 0.32) to the zone-boundary point k = (0.5, 0.5, 0). Both edges of the gap belong to the majority spin. The least direct gap within one spin lies at a point near k = (0.5, 0.5, 0.25). Here k is in the reciprocal axes of the conventional cell."]}, "run_times": {"relaxation_and_ground_state": ["The learned potential PET-OMat, first guess at the structure, which DFT may not use (46 atoms): 10 s on 4 vCPUs (AMD EPYC).", "r²SCAN single point (46 atoms, 16 k-points, spin-polarised): 3.4 min on 4 vCPUs (AMD EPYC).", "r²SCAN single point, 12 runs (spin-polarised): from 51 s (46 atoms, 81 k-points, light settings) to 4.0 min (92 atoms, 24 k-points, light settings) on 16 vCPUs (AMD EPYC), summing to 23 min.", "r²SCAN relaxation (46 atoms, 90 k-points, spin-polarised, 8 steps): 9.0 min on 16 vCPUs (AMD EPYC).", "r²SCAN single point, 11 runs (spin-polarised): from 21 s (46 atoms, 32 k-points, light settings) to 89 s (92 atoms, 24 k-points, light settings) on 16 vCPUs (AMD EPYC), summing to 6.9 min.", "r²SCAN relaxation, 3 runs (46 atoms, spin-polarised, 9 steps): from 69 s (32 k-points) to 2.0 min (80 k-points) on 16 vCPUs (AMD EPYC), summing to 5.0 min.", "r²SCAN single point with band energies, 3 runs (46 atoms, 90 k-points, spin-polarised): from 52 s (bands at 7 k-points) to 2.5 min (bands at 77 k-points) on 16 vCPUs (AMD EPYC), summing to 4.4 min.", "Together these used 13 vCPU-hours."]}}